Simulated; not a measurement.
{"formula": "Ti2CuAl3", "space_group": "R-3m", "property": "optical response and colour of a metal", "method": {"name": "r²SCAN", "program": "dft", "known_error": "In our tests on 21 metals, its reflectance near 633 nm missed the measured one by 4 percentage points in the median, but by 19 to 28 in copper, TiN and AuAl₂, and in an earlier test by 38 in VN."}, "notes": ["The spectrum is that of independent particles, without local fields or spin–orbit coupling. The free electrons' damping isn't calculated, but taken as 0.1 eV. The transitions between bands are smeared by 0.1 eV, and their lifetimes, which would smooth peaks and dips, are left out.", "A reflectance is a flat surface's at normal incidence, and the colour is that of its mirror reflection in daylight. They and ε are means over polarisations. The film is free-standing and has that mean ε, and the sunlight is AM1.5G. The sphere is far smaller than the wavelength, and a value for a range is a mean over photon energy.", "These are the figures of the magnetic order that is given, and can change much with that order. The plasma energy and colour can be far off if the moments are false.", "The lowest plasmon is taken as the first energy at which ε₁ rises through zero with an ε₂ under 2, or under 5 if that zero is sharp. The strongest peak of energy loss can lie far higher. Over 8 eV ε₁ often grazes zero, so the plasmon can be many eV wide, and another zero could have counted. Its energy hasn't been tested against measurement.", "The remaining notes are on the crystal's structure and ground state.", "r²SCAN can give a metal moments that are too large, or that the real one lacks, and can choose the wrong order."], "structure": {"cell": {"a": 5.152, "c": 11.84}, "sites": [["Ti", "6c", 0, 0, 0.379], ["Cu", "3a", 0, 0, 0], ["Al", "9d", 0.5, 0, 0.5]], "relaxed_in": "r²SCAN", "starting_structure": "a guess, made by putting other elements into another crystal's structure, and relaxing or resizing it with learned potentials"}, "values": {"unscreened_plasma_energy_of_free_electrons_eV": 3.48, "least_unscreened_plasma_energy_over_polarisations_eV": 3.33, "polarisation_of_plasmon_and_onset": "along c", "lowest_plasmon_eV": 17.05, "interband_onset_eV": null, "reflectance_percent": {"450 nm": 48, "550 nm": 53, "633 nm": 54, "650 nm": 55}, "permittivity_at_633_nm": {"ε1": -0.41, "ε2": 20}, "interband_ε2": {"0.5 eV": 65, "0.75 eV": 43, "1 eV": 31, "1.25 eV": 28, "1.5 eV": 25, "2 eV": 20, "3 eV": 11, "5 eV": 16}, "plasmonic_quality_−ε1/ε2_at_633_nm": 0.02, "colour_CIELAB": {"L*": 78, "a*": -1, "b*": 5, "C*": 5}, "sunlight_absorbed_by_an_opaque_piece_percent": 44, "daylight_through_a_10_nm_film_percent": 25, "width_of_hyperbolic_range_eV": 0.0, "absorption_of_a_small_sphere_in_water_um2_per_um3": {"400 to 700 nm": 17, "700 to 1350 nm": 5.3}, "mean_interband_ε2_from_800_to_2500_nm": 36}, "ground_state": {"method": "r²SCAN", "program": "dft", "energy_above_hull_meV_per_atom": 0, "magnetic_order": "ferromagnetic"}, "notes_on_the_results": {"notes": ["The free electrons' plasma energy is 3.48 eV (3.3 across c and 3.8 along c). The plasmon is given for light polarised along c, where the crystal conducts best. That polarisation's ε₁ first rises through zero at 0.78 eV, but with an ε₂ of 37 that is too damped to count as a plasmon. The lowest zero that is sharp, or has little loss, is the plasmon at 17.05 eV.", "Up to 8 eV, the mean ε₂ of the transitions between bands has a local peak of 17 at 5.2 eV. For light polarised along c, the ε₂ of the transitions between bands is already over 1 at 0.3 eV, the lowest energy that is looked at, so no onset is given. A clear window, in which it stays under 1 just above the plasmon, is looked for only where the plasmon lies under 5 eV.", "At 633 nm, by axis, ε is 0.45 + 20i across c and −2.1 + 21i along c. Depending on the polarisation, it reflects 53% across c and 56% along c, a contrast of 3 points.", "Between 0.5 and 5 eV, a small sphere of it in water absorbs with its most prominent peak at 3.44 eV, where its cross-section for each volume is 31 μm² per μm³ and ε is 1.3 + 8.9i for the polarisation that absorbs most. The sphere's plasmon needs ε₁ near −3.5 and a small ε₂.", "From 0.79 eV to 1.37 eV, ε₁ is negative for one polarisation and positive for another, and that is the widest of several such stretches. But to count as hyperbolic it has to be larger in size than ε₂ in both, and no such range is 0.05 eV wide. Within that stretch it comes nearest at 1.11 eV, where ε is −3.0 + 27i across c and 3.7 + 34i along c."]}, "run_times": {"this_property": ["r²SCAN single point with independent-particle optics (6 atoms, 10×10×10 k-mesh, 66 bands, k·p interpolation between the k-points, spin-polarised): 86 s on 4 vCPUs (AMD EPYC)."]}}